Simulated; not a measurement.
{"formula": "Ti5CrFe4", "space_group": "P4/mmm", "property": "magnetocrystalline anisotropy and orbital moments", "method": {"name": "r²SCAN with spin–orbit coupling, in the projected form, by second variation, summed by tetrahedra", "program": "dft", "known_error": "On 20 ferromagnetic metals in our tests, given their measured structures and orders, it had the measured easy direction for 16 and the anisotropy constant within a factor of two for 10, but another order can reverse its sign. r²SCAN has no unique form for spins that can tilt. On 60 random magnets with small cells, in the DFT code but with smearing, older PAW data and coarser k-meshes, the spin–orbit part in its multicollinear form, which we trust less, differed from the projected form's by a median of 21%, and had the other sign for 6. In the projected form, second variation came within 10% of self-consistent runs for 56 of the 58 of those that had both."}, "notes": ["The anisotropy is for 0 K, and includes the dipolar energy. We haven't tested the orbital moments against measurements.", "An element's sites are numbered as they come in the structure.", "The remaining notes are on the crystal's structure and ground state.", "r²SCAN puts the magnetic metals Cr, Fe and Co too low in energy beside many of their compounds, so one that has been made can seem unstable, most of all where that element is among its competing phases.", "r²SCAN can give a metal moments that are too large, or that the real one lacks, and can choose the wrong order."], "caution": "The crystal's structure or ground state is in some doubt; see the notes after the results.", "structure": {"cell": {"a": 2.951, "c": 14.959}, "sites": [["Ti", "1a", 0, 0, 0], ["Ti", "2g", 0, 0, 0.1966], ["Ti", "2g", 0, 0, 0.3927], ["Cr", "1d", 0.5, 0.5, 0.5], ["Fe", "2h", 0.5, 0.5, 0.0977], ["Fe", "2h", 0.5, 0.5, 0.2933]], "relaxed_in": "r²SCAN", "starting_structure": "a calculated one from the Alexandria database"}, "values": {"anisotropy_constant_MJ_per_m3": -0.029, "anisotropy_energy_meV_per_magnetic_atom": -0.023, "easy_plane_at_right_angles_to": "c", "direction_is_clear_of_the_k_point_error": true, "spin_magnetisation_T": 0.13, "orbital_moments_μB": {"spins along c": {"Ti3": -0.001, "Cr": -0.009, "Fe2": 0.004}, "spins along a": {"Ti3": -0.003, "Cr": -0.009, "Fe2": 0.004}}}, "ground_state": {"method": "r²SCAN", "program": "dft", "energy_above_hull_meV_per_atom": 27, "magnetic_order": "ferromagnetic", "kind_of_order_is_decided_in_this_method": false}, "notes_on_the_results": {"notes": ["Spin–orbit coupling is added to the collinear state by second variation. In r²SCAN the spin moments within atomic spheres are Ti2 −0.06, Ti3 −0.27, Cr 1.90, Fe2 0.17 μB.", "The spins lie in the plane at right angles to c. Along c they cost 0.0233 meV per magnetic atom more, so K = −0.0286 MJ/m³, to within about 0.0033 from the k-points and how they are summed.", "In meV per magnetic atom, the energy along a less that along c is made of +0.0108 from spin–orbit coupling in second variation with smearing, +0.0053 from removing the smearing and −0.0394 from the dipolar fields between the atoms (without a sample's shape). Half the change in each element's spin–orbit energy is Ti −0.0035, Cr +0.0130, Fe +0.0015. That splits what two elements cause together equally between them, and would add up to the first part if second order were exact.", "Orbital moments are means over a site's atoms, projected on orthogonalised (Löwdin) atomic orbitals, in second variation, and positive where parallel to the atom's spin.", "The anisotropy field 2|K|/M would be 0.56 T, but no field, magnetic hardness or energy product is given as a value where μ₀M is under 0.2 T.", "The dipolar part is summed over the spin density of the run without spin–orbit coupling. It leaves out each atom's field on itself, taking an atom to be all the points that lie nearest to it. With touching spheres as the atoms, it would be −0.0396 meV per magnetic atom, in place of −0.0394.", "In its projected form, r²SCAN sees the spin density only along the direction that is being tested, so a tilt of the spins away from that direction has no exchange field.", "The finest k-mesh has 4,056 points. The directions' energies are summed on it by tetrahedra, which have no smearing but converge more slowly with the k-mesh. The density, the spin and orbital moments and the elements' shares have a Gaussian smearing of 0.1 eV. The PAW data and the cutoff, of 561 eV, are the defaults of the DFT code.", "The remaining notes are on the crystal's structure and ground state.", "The magnetic order is undecided, since the lowest states are too close to rank with confidence."]}, "run_times": {"this_property": ["r²SCAN single point (10 atoms, 507 k-points, spin-polarised): 40 s on 4 vCPUs (Intel Xeon).", "NumPy and SciPy, dipolar sum over the spin density: 6 s on 4 vCPUs (Intel Xeon).", "r²SCAN single point with force-theorem magnetic anisotropy, continued from the converged state (10 atoms, 507 k-points, 4,056-point k-mesh for the non-self-consistent bands, spin-polarised): 5.0 min on 4 vCPUs (Intel Xeon).", "Together these used 23 vCPU-minutes."]}}